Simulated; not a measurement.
{"formula": "Ba3Sn2O7", "space_group": "I4/mmm", "property": "surface energy and band edges", "of": {"face": "(1 0 0)", "termination": "Ba3Sn2O7, with Ba3Sn2O7 at 2.07 Å beneath it as cut"}, "method": {"name": "r²SCAN on a slab, with HSE06 for the band edges that are marked so", "program": "dft", "known_error": "In our tests on ten faces, ionisation energies were on average 0.4 eV off in HSE06 and 0.8 in r²SCAN, and up to 1.1 and 1.7 too low (MgO), and seven faces' affinities 0.3 and 0.4 eV off on average, and up to 0.9 and 1.2; the surface energy is untested."}, "notes": ["The band edges are the crystal's own, and leave out the face's states in the gap.", "The cut breaks 22.4 Ba–O (2.84 to 2.94 Å) and 4.5 Sn–O (2.07 Å) bonds per nm², for the two new faces together.", "The slab is bare and stoichiometric. A learned potential (PET-OMat) chose its cut and starting positions, from which r²SCAN relaxed it, with its middle held. A reconstruction may have been missed.", "The values leave out spin–orbit coupling.", "The remaining notes are on the crystal's structure and ground state.", "The gap in r²SCAN is typically 20 to 30% too narrow, by our tests."], "values": {"surface_energy_J_per_m2": 1.07, "ionisation_energy_eV": 4.81, "electron_affinity_eV": 2.19, "ionisation_energy_hse06_eV": 5.48, "electron_affinity_hse06_eV": 1.94, "gap_at_face_eV": 1.62, "filled_surface_states_above_valence_top_eV": 0.54, "empty_surface_states_below_conduction_bottom_eV": 0.45, "tensile_surface_stress_averaged_over_directions_N_per_m": 1.7, "outer_atoms_move_out_from_slab_middle_A": {"O": {"least": -0.14, "greatest": 0.03}, "Ba": -0.12, "Sn": -0.07}}, "structure": {"cell": {"a": 4.148, "c": 21.564}, "sites": [["Ba", "2a", 0, 0, 0], ["Ba", "4e", 0, 0, 0.1853], ["Sn", "4e", 0, 0, 0.4038], ["O", "2b", 0, 0, 0.5], ["O", "4e", 0, 0, 0.3084], ["O", "8g", 0, 0.5, 0.0952]], "relaxed_in": "r²SCAN", "starting_structure": "a calculated one from the Open Quantum Materials Database", "slab": {"atoms": 96, "thickness_A": 16.6, "surface_cell": {"a": 4.15, "b": 21.56, "gamma": 90.0}}}, "ground_state": {"method": "r²SCAN", "program": "dft", "energy_above_hull_meV_per_atom": 0, "magnetic_order": "none"}, "run_times": {"this_property": ["The learned potential PET-OMat, first guess at the structure, which DFT may not use (12 atoms): 10 s on 4 vCPUs (Intel Xeon).", "The learned potential PET-OMat, screening and relaxations of candidate slabs, 3 runs (at most 128 atoms): from 52 s (1 face) to 7.2 min (13 faces) on 16 vCPUs (AMD EPYC), summing to 10 min.", "r²SCAN relaxation in a fixed cell, 2 runs (16 k-points, cell with vacuum): 6 s (12 atoms, 3 steps) and 13 s (24 atoms, 2 steps) on 4 vCPUs.", "r²SCAN relaxation in a fixed cell, 7 runs (cell with vacuum): from 28 s (60 atoms, 4 k-points, 5 steps) to 5.5 min (144 atoms, 14 k-points, 7 steps) on 16 vCPUs (AMD EPYC), summing to 12 min.", "r²SCAN single point, 7 runs: from 6 s (12 atoms, 75 k-points) to 40 s (60 atoms, 3 k-points, cell with vacuum) on 4 vCPUs, summing to 1.8 min.", "r²SCAN single point, 9 runs: from 17 s (48 atoms, 6 k-points, cell with vacuum) to 4.0 min (144 atoms, 30 k-points, cell with vacuum) on 16 vCPUs (AMD EPYC), summing to 11 min.", "r²SCAN single point with band energies, 3 runs (cell with vacuum): from 12 s (24 atoms, 25 k-points, bands at 23 k-points) to 95 s (72 atoms, 8 k-points, bands at 18 k-points) on 16 vCPUs (AMD EPYC), summing to 2.8 min.", "r²SCAN single point with band energies, 2 runs (12 atoms, bands at 1 k-point): 5 s (49 k-points) and 6 s (64 k-points) on 4 vCPUs (AMD EPYC).", "HSE06 single point with band energies (12 atoms, 64 k-points, bands at 1 k-point): 21 s on 16 vCPUs (AMD EPYC).", "HSE06 single point, 3 runs (cell with vacuum): from 20 s (12 atoms, 9 k-points) to 29 min (48 atoms, 6 k-points) on 16 vCPUs (AMD EPYC), summing to 45 min.", "HSE06 single point, unfinished (96 atoms, 4 k-points, cell with vacuum): 5.0 h on 32 vCPUs (AMD EPYC).", "Together these used 182 vCPU-hours.", "These runs were for 4 cuts of its faces together."]}}